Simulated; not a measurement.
{"fragment": "CHNCH", "formula": "C2H2N", "face": "tetragonal MoSi₂(112)", "about": "Part of a network of reactions for the thermal atomic layer deposition of MoSi2 on itself. The slab was cut from the crystal at rev-vdW-DF2's lattice (a = 3.215, c = 7.867 Å), and is 8.3 Å thick, with its lowest 57% of atoms held and Si outermost. In rev-vdW-DF2 it had the lowest surface energy of 19 endings of 9 low-index faces that aren't polar, each in its smallest cell, at chemical potentials midway between those of the film's equilibria with its two neighbouring solids. In rev-vdW-DF2's tests of this slab with Cl, CO and an adatom, a finer k-mesh than the energies' moved an energy of adsorption by up to 0.02 eV (1.8%), a wider cell (where the site was the same) by 0.03 eV (2.3%), and more held layers by 0.09 eV (7.4%), where the percentages are of those energies' mean size. Its outer atoms shift off their symmetric places, in patterns that lie within 0.02 eV a cell of one another. The film is taken to be this form of the crystal, though it may grow in another, or be amorphous.", "method": "Plane-wave PAW DFT. rev-vdW-DF2 made the structures and vibrations, from starts that learned potentials proposed, and r²SCAN+rVV10, optB88-vdW and RPBE are single points on those structures. optB88-vdW is close kin to rev-vdW-DF2, so their agreement shows little, and RPBE has no dispersion, so it binds large fragments too weakly. A star marks what is adsorbed. Each fragment is alone in its cell on a clean face, where a film that grows is crowded and rough. Energies are electronic, with no zero-point energy unless they say so. The slab is Mo24Si60, with its lowest 48 atoms held, in a cell of 1.24 nm² by 25 Å, with a dipole correction. Its k-mesh is 2×2 shifted for structures and 3×3 for energies, which are extrapolated from a Gaussian smearing of 0.2 eV. Each energy had a search for lower electronic states. rev-vdW-DF2's also tested for a magnet, and the other methods have spin only where it found one. Free molecules and solids were relaxed in rev-vdW-DF2 too, in cells and meshes of their own, and each method has one cutoff for them and the slab. Atoms count as bonded within 1.22 times the sum of their covalent radii plus 0.1 Å, and hollows of different stacking aren't told apart. Wavenumbers are with the slab held still, so by the reduced mass the stretch of a bond to one of its atoms is too low, by up to about half where that atom is much the lighter.", "search": "The learned potential PET-MAD relaxed 112 starts, which were made by docking it at random sites. It then tried 64 changes to the lowest. Another learned potential relaxed 144 more starts. DFT relaxed 5 of the proposed structures.", "known_errors": ["Against 9 binding energies of H, O and small molecules on Ru, Rh and Ir, derived from measurements, the mean absolute error was 0.33 eV (29% of the mean size) in rev-vdW-DF2, 0.49 (43%) in r²SCAN+rVV10, 0.33 (29%) in optB88-vdW and 0.29 (25%) in RPBE. In rev-vdW-DF2, all of them were too strong. RPBE's error is mostly that of NH₃ and two alkanes, which it binds too weakly or not at all. In rev-vdW-DF2, 7 differences between them of over 0.2 eV (0.61 on average) were 25% off, and 100% had the right sign. So rev-vdW-DF2 missed our pass mark (0.2 eV and 25%, with differences under 50% off and 85% right in sign). Trends between faces are barely tested. No measured case had a halogen, a precursor or a large ligand, or was on Mo or a compound.", "A random 75 early fragments were searched again, about three times as hard and from another seed. In rev-vdW-DF2 that found a state over 0.1 eV lower (3% of a mean formation energy) in 6 of them, by at most 0.8 eV. The larger ones among them had had about 50 to 65 starts on PET-MAD, where later ones have 112."], "first_starts_that_became_something_else_on_PET-MAD": {"cyclo[CHCHN]*": 1}, "formation_energy_eV": {"reaction": "2 CH4(g) + NH3(g) → CHNCH* + 4.5 H2(g)", "rev-vdW-DF2": 3.29, "r²SCAN+rVV10": 3.62, "optB88-vdW": 3.24, "RPBE": 4.35, "range": "1.11 eV, 31% of their mean size (0.38 eV without RPBE)", "signs": "agree"}, "in_rev-vdW-DF2": {"bonded": "C to 1 Si (×2); N to 1 Si", "bonds_to_the_slab_Å": {"C1–Si(s)": [1.86], "N3–Si(s)": [1.88], "C4–Si(s)": [1.85]}, "own_bonds_Å": {"C1–H2": 1.09, "C1–N3": 1.37, "N3–C4": 1.39, "C4–H5": 1.09}, "bader_charge_e": -2.03, "bader_charges_e": {"C1": -0.33, "H2": 0.06, "N3": -1.42, "C4": -0.4, "H5": 0.06}, "work_function_eV": {"clean": 4.58, "with_it": 4.25}, "largest_move_of_a_slab_atom_Å": 0.55, "poses_and_their_eV_above_it_on_the_structures_mesh": [["C to 1 Si (×2); N to 1 Si", 0.0], ["C to 2 Si; C to 1 Si", 0.1], ["C to 1 Si; C to 1 Mo and 1 Si", 0.24], ["C to 1 Mo and 1 Si; N to 1 Si; C to 2 Si", 0.38], ["C to 1 Si; C to 2 Si", 0.46]], "structure_Å": "C1 0.00 0.00 1.10; H2 0.59 0.53 1.85; N3 -1.25 0.48 0.82; C4 -1.71 1.77 1.06; H5 -1.21 2.34 1.85; Si(s) 0.54 -1.42 0.03; Si(s) -2.28 -0.55 -0.37; Si(s) -3.16 2.26 0.02"}, "doubts": ["Some of these results are doubtful; see the notes after them."], "notes_on_the_results": {"doubts": ["It moves distant atoms of the slab by up to 0.46 Å, so its energy may include a change of the face itself."]}, "run_times": ["a search for a fragment's poses with the learned potential PET-MAD (89 atoms): 479 s on 16 vCPUs (AMD EPYC).", "relaxations with a learned potential, and not DFT (89 atoms): 38 s on one shared H100.", "rev-vdW-DF2 relaxation of a slab, 6 runs (84 to 89 atoms): 23 to 133 s each on 16 vCPUs (AMD EPYC).", "rev-vdW-DF2 single point on a slab, with a search for lower electronic states, 3 runs (84 to 89 atoms): 16 to 331 s each on 16 vCPUs (AMD EPYC).", "r²SCAN+rVV10 single point on a slab, with a search for lower electronic states, 2 runs (84 to 89 atoms): 92 to 144 s each on 16 vCPUs (AMD EPYC).", "optB88-vdW single point on a slab, with a search for lower electronic states, 2 runs (84 to 89 atoms): 29 to 52 s each on 16 vCPUs (AMD EPYC).", "RPBE single point on a slab, with a search for lower electronic states, 2 runs (84 to 89 atoms): 41 to 52 s each on 16 vCPUs (AMD EPYC).", "rev-vdW-DF2 force constants of an adsorbate by finite differences in the DFT code (89 atoms): 557 s on 16 vCPUs (AMD EPYC)."]}